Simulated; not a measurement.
{"material": "amorphous SiO₂/largely crystalline HfO₂ with an oxide layer of 75% Ba and 25% Po", "family": "dipole layers between amorphous silica and largely crystalline hafnia", "design": {"dopant": "Ba", "codopant": "Po", "share": 25}, "added_cations_1e14_per_cm2": {"Ba": 5.44, "Po": 1.81}, "method": "Learned potentials made this structure. NEP89 quenched the two films, and PET-MAD relaxed them, and then, with every mass set to 25 u, melted the middle of the stack at 5000 K, held it at 3200 K for 4.5 ps, cooled it to 1400 K in 9 ps and then to 100 K, and relaxed it. r²SCAN at 500 eV (PAW, Γ point, dipole correction) then relaxed it for up to 12 steps, towards 0.12 eV/Å. Atoms tagged 0 stayed where the potentials put them, and those tagged 2 moved as one body. The undoped stacks' and crystalline oxides' values were calculated beforehand in the DFT code, with the same PAW files. A threshold shift is the vacuum step of a blank, which is the same stack with a layer of HfO₂, less this stack's.", "check_against_measurements": "This method missed its check: for six elements, differences between mean shifts were 0.32 V off, where 0.25 was allowed and predicting no change gives 0.44. That supports a large change's direction, and not its size. The other quantities are unchecked. No measured shift was compared for Ba. No measured shift was compared for Po.", "limits": "There is no silicon channel, gate metal or fixed charge, and the layer was put at the interface by hand. The potentials have no explicit long-range electrostatics. PET-MAD's energies favour large dipoles more than r²SCAN's do, so it probably exaggerates differences between layers. The slab's free faces can set its gap. The melt's height is fixed by an assumed volume for each oxide, which the added thickness mostly repeats.", "note": "This is one small glass. Its step scatters from glass to glass by 0.6 to 1.2 V, depending on the layer, so only the mean of many is a prediction. A state's shares are as the DFT code divides it among the atoms, and another division would give other shares.", "zero_of_the_shifts": "The blank only adds HfO₂ to HfO₂, which should shift nothing, yet its vacuum step lies 0.26 ± 0.05 V from that of the stack with no layer, for an unknown cause. So the zero of these shifts is unsure by about that much, and those from the blank were mostly more negative than the measured ones.", "threshold_shift_of_all_cells_V": {"mean": -1.208, "standard_error": 0.083, "cells": 128, "mean_from_the_stack_with_no_layer": -0.944}, "r2SCAN": {"vacuum_step_hafnia_less_silica_eV": -0.189, "slab_gap_eV": 3.633, "highest_filled_state_shares": {"O": 0.96, "Si": 0.0, "Hf": 0.04, "Ba": 0.0, "Po": 0.0}, "lowest_empty_state_shares": {"O": 0.5, "Si": 0.0, "Hf": 0.08, "Ba": 0.13, "Po": 0.29}, "threshold_shift_V": -1.471, "largest_force_left_eV_per_angstrom": 0.116, "dopants": {"Ba": {"effective_coordination_number": 5.08, "oxygen_bond_angstrom": 2.691, "share_of_its_oxygens_on_Si": 0.41, "share_of_its_oxygens_on_Hf": 0.55}, "Po": {"effective_coordination_number": 3.7, "oxygen_bond_angstrom": 2.069, "share_of_its_oxygens_on_Si": 0.0, "share_of_its_oxygens_on_Hf": 0.75}}, "Si_O_Si_bridges": 45, "oxygens_on_one_Si": 6, "O_O_bonds": 0}, "structure_from_the_learned_potentials": {"cell_angstrom": [10.5, 10.5, 29.0], "elements": "O O O O O O Si O O O O Si O Si O O O O O O Si Si O O O Si O O Si Si O O Si O O O Si Si O O O Si O Si O Si O O O O O Si Si Si O O Si Si O Si O Si O Si O O O Si O O O Si O Hf Hf O O Hf O Hf Hf O O Hf O O Hf O O O O O Hf Hf Hf O O O O O O Hf O Hf O O O Hf O Hf O Hf Hf Hf O O Hf O O O O O O Hf O O O O O O O O Hf O O O Hf Hf O O Hf Hf O O O Ba O O O Ba O Ba O O Ba O Ba Po O Po O Ba", "tags": "011100101001001010101011100101000010110010110100011001110010010011011101122211221122222221111111222122221222111221111121211112221121122121222111111111111111111111", "positions_angstrom": [[5.513, 0.102, 5.337], [9.805, 0.665, 9.737], [10.156, 6.439, 12.028], [6.098, 7.182, 10.358], [1.048, 9.253, 6.1], [4.401, 6.578, 8.225], [4.331, 3.418, 9.463], [0.268, 1.223, 5.296], [6.878, 2.774, 10.753], [9.171, 1.807, 7.282], [7.974, 6.078, 5.167], [4.401, 1.648, 13.206], [6.774, 4.021, 6.146], [9.333, 6.546, 7.909], [8.28, 0.666, 12.006], [2.059, 8.61, 8.414], [9.65, 8.968, 11.375], [5.366, 3.629, 8.227], [9.658, 6.548, 9.5], [2.837, 3.448, 8.787], [5.089, 7.7, 9.201], [8.251, 4.642, 5.946], [4.243, 4.523, 10.663], [7.735, 7.446, 12.407], [4.574, 3.248, 13.026], [6.03, 10.327, 8.351], [4.247, 4.987, 6.183], [6.398, 0.2, 9.859], [10.263, 1.562, 8.434], [2.391, 8.743, 9.951], [8.074, 7.434, 7.354], [4.642, 2.486, 5.928], [9.298, 1.867, 5.662], [9.106, 3.44, 5.224], [0.371, 0.667, 12.195], [2.879, 0.58, 5.836], [5.966, 1.497, 10.763], [0.386, 6.381, 10.566], [4.71, 0.629, 7.81], [7.489, 8.835, 5.241], [4.771, 1.165, 14.694], [4.408, 0.924, 6.22], [1.518, 7.566, 10.687], [1.85, 0.979, 11.598], [7.22, 0.104, 7.297], [4.487, 4.722, 12.272], [5.75, 8.758, 8.114], [9.016, 5.047, 7.335], [2.831, 7.26, 6.28], [1.77, 2.456, 10.955], [2.164, 10.187, 10.648], [1.318, 0.357, 6.216], [1.547, 7.996, 7.006], [1.524, 3.508, 9.738], [3.448, 5.605, 13.092], [1.138, 4.966, 10.359], [7.268, 7.373, 5.921], [4.265, 6.544, 6.603], [5.251, 7.968, 12.944], [5.257, 3.793, 6.615], [1.049, 0.831, 7.753], [6.188, 7.058, 12.014], [5.643, 7.14, 5.961], [7.098, 10.354, 5.685], [4.503, 1.97, 10.166], [3.953, 8.429, 10.122], [0.276, 7.023, 7.289], [9.558, 0.111, 11.286], [5.973, 5.458, 12.357], [0.192, 3.031, 8.971], [8.124, 0.929, 5.024], [9.317, 7.814, 12.505], [2.423, 2.014, 19.678], [0.526, 1.931, 23.546], [0.526, 7.186, 23.544], [5.779, 3.084, 23.967], [0.234, 10.189, 18.205], [5.839, 3.415, 18.839], [9.28, 8.335, 23.969], [9.277, 9.771, 22.44], [0.559, 0.811, 19.815], [9.294, 9.966, 20.336], [2.271, 8.333, 23.97], [7.526, 7.187, 23.549], [7.526, 0.681, 21.959], [4.025, 0.681, 21.957], [2.276, 4.52, 22.447], [5.776, 8.335, 23.976], [9.276, 5.893, 23.918], [5.773, 4.76, 20.338], [4.312, 7.371, 17.8], [0.235, 7.755, 17.551], [5.862, 8.764, 18.352], [2.316, 8.125, 17.385], [7.552, 0.85, 19.844], [9.385, 7.24, 19.965], [7.53, 3.408, 22.153], [4.026, 5.933, 21.962], [0.529, 5.924, 21.964], [7.65, 10.023, 18.313], [0.528, 3.398, 22.155], [4.026, 7.184, 23.548], [5.773, 0.643, 23.914], [2.275, 9.768, 22.439], [4.429, 1.97, 17.978], [0.526, 8.648, 22.146], [2.279, 5.891, 23.919], [5.778, 4.524, 22.443], [2.537, 9.629, 15.95], [4.023, 0.682, 19.854], [7.591, 7.525, 18.109], [5.776, 9.772, 22.445], [9.28, 4.522, 22.446], [7.532, 6.189, 19.789], [5.753, 7.249, 19.89], [9.24, 4.743, 20.317], [4.02, 0.379, 16.472], [5.785, 9.942, 20.155], [2.274, 3.08, 23.975], [5.759, 1.969, 20.203], [4.027, 3.406, 22.158], [0.266, 4.93, 18.213], [2.312, 4.858, 20.281], [4.03, 6.12, 19.64], [7.653, 4.621, 14.59], [9.275, 0.641, 23.913], [4.027, 8.655, 22.16], [0.526, 0.674, 21.961], [7.459, 4.747, 18.346], [9.291, 1.976, 20.066], [7.525, 5.934, 21.965], [3.849, 9.876, 18.302], [9.287, 8.76, 18.643], [9.276, 3.083, 23.972], [5.774, 5.893, 23.917], [2.242, 7.207, 19.312], [7.526, 1.937, 23.542], [0.624, 6.047, 19.81], [7.525, 8.655, 22.158], [2.275, 0.638, 23.911], [4.025, 1.933, 23.543], [9.26, 3.492, 18.682], [2.244, 10.154, 20.385], [9.267, 3.431, 16.532], [2.343, 6.843, 15.9], [0.179, 0.762, 15.866], [9.739, 8.183, 13.993], [2.411, 1.87, 16.354], [7.49, 2.257, 18.29], [8.528, 3.346, 12.308], [8.233, 1.641, 14.646], [9.96, 6.077, 15.867], [5.507, 0.911, 12.249], [5.604, 9.576, 16.422], [6.911, 9.878, 13.974], [4.362, 4.716, 18.151], [4.794, 5.992, 15.691], [2.342, 3.161, 17.972], [0.435, 2.289, 18.23], [7.441, 3.053, 15.803], [2.912, 1.049, 12.828], [2.582, 7.945, 13.488]]}, "structure_after_r2SCAN": {"cell_angstrom": [10.5, 10.5, 29.0], "elements": "O O O O O O Si O O O O Si O Si O O O O O O Si Si O O O Si O O Si Si O O Si O O O Si Si O O O Si O Si O Si O O O O O Si Si Si O O Si Si O Si O Si O Si O O O Si O O O Si O Hf Hf O O Hf O Hf Hf O O Hf O O Hf O O O O O Hf Hf Hf O O O O O O Hf O Hf O O O Hf O Hf O Hf Hf Hf O O Hf O O O O O O Hf O O O O O O O O Hf O O O Hf Hf O O Hf Hf O O O Ba O O O Ba O Ba O O Ba O Ba Po O Po O Ba", "tags": "011100101001001010101011100101000010110010110100011001110010010011011101122211221122222221111111222122221222111221111121211112221121122121222111111111111111111111", "positions_angstrom": [[5.513, 0.102, 5.337], [9.849, 0.634, 9.706], [10.185, 6.439, 12.023], [6.135, 7.168, 10.323], [1.048, 9.253, 6.1], [4.401, 6.578, 8.225], [4.335, 3.436, 9.455], [0.268, 1.223, 5.296], [6.922, 2.816, 10.62], [9.171, 1.807, 7.282], [7.974, 6.078, 5.167], [4.472, 1.704, 13.131], [6.774, 4.021, 6.146], [9.333, 6.546, 7.909], [8.314, 0.675, 11.895], [2.059, 8.61, 8.414], [9.693, 8.952, 11.325], [5.366, 3.629, 8.227], [9.671, 6.544, 9.498], [2.837, 3.448, 8.787], [5.105, 7.693, 9.197], [8.251, 4.642, 5.946], [4.255, 4.577, 10.607], [7.778, 7.446, 12.354], [4.561, 3.309, 12.961], [6.03, 10.327, 8.351], [4.247, 4.987, 6.183], [6.41, 0.21, 9.842], [10.263, 1.562, 8.434], [2.413, 8.74, 9.943], [8.074, 7.434, 7.354], [4.642, 2.486, 5.928], [9.298, 1.867, 5.662], [9.106, 3.44, 5.224], [0.419, 0.64, 12.172], [2.879, 0.58, 5.836], [6.016, 1.539, 10.709], [0.407, 6.39, 10.564], [4.71, 0.629, 7.81], [7.489, 8.835, 5.241], [4.93, 1.24, 14.586], [4.408, 0.924, 6.22], [1.538, 7.568, 10.673], [1.894, 0.98, 11.576], [7.22, 0.104, 7.297], [4.464, 4.781, 12.213], [5.75, 8.758, 8.114], [9.016, 5.047, 7.335], [2.831, 7.26, 6.28], [1.771, 2.463, 10.95], [2.207, 10.194, 10.619], [1.318, 0.357, 6.216], [1.547, 7.996, 7.006], [1.527, 3.512, 9.73], [3.4, 5.658, 12.998], [1.144, 4.966, 10.351], [7.268, 7.373, 5.921], [4.265, 6.544, 6.603], [5.309, 8.031, 12.878], [5.257, 3.793, 6.615], [1.049, 0.831, 7.753], [6.228, 7.08, 11.982], [5.643, 7.14, 5.961], [7.098, 10.354, 5.685], [4.519, 1.997, 10.162], [3.971, 8.415, 10.122], [0.276, 7.023, 7.289], [9.606, 0.087, 11.25], [5.948, 5.5, 12.355], [0.186, 3.031, 8.977], [8.124, 0.929, 5.024], [9.35, 7.822, 12.478], [2.601, 1.963, 19.369], [0.717, 1.864, 23.196], [0.718, 7.119, 23.194], [5.97, 3.017, 23.617], [0.512, 9.986, 17.858], [6.021, 3.311, 18.517], [9.471, 8.268, 23.619], [9.468, 9.704, 22.09], [0.762, 0.703, 19.474], [9.496, 9.912, 19.981], [2.463, 8.266, 23.62], [7.717, 7.12, 23.199], [7.717, 0.614, 21.609], [4.217, 0.614, 21.607], [2.468, 4.453, 22.097], [5.968, 8.268, 23.626], [9.468, 5.826, 23.567], [5.965, 4.705, 19.99], [4.454, 7.308, 17.521], [0.477, 7.448, 17.618], [6.045, 8.708, 18.033], [2.488, 8.175, 17.262], [7.734, 0.793, 19.506], [9.485, 7.197, 19.744], [7.721, 3.341, 21.802], [4.218, 5.866, 21.612], [0.721, 5.857, 21.614], [7.848, 9.954, 17.972], [0.719, 3.331, 21.805], [4.217, 7.117, 23.198], [5.965, 0.576, 23.564], [2.467, 9.702, 22.089], [4.747, 1.784, 17.733], [0.718, 8.581, 21.796], [2.47, 5.824, 23.568], [5.969, 4.457, 22.093], [2.632, 9.64, 15.72], [4.213, 0.644, 19.532], [7.779, 7.453, 17.782], [5.967, 9.705, 22.095], [9.471, 4.455, 22.096], [7.694, 6.109, 19.46], [5.945, 7.202, 19.568], [9.434, 4.701, 19.954], [4.12, 0.407, 16.275], [5.972, 9.903, 19.792], [2.466, 3.013, 23.625], [5.986, 1.943, 19.943], [4.218, 3.34, 21.808], [0.551, 4.769, 17.925], [2.487, 4.779, 19.883], [4.231, 6.051, 19.344], [8.04, 4.702, 14.277], [9.467, 0.574, 23.563], [4.219, 8.588, 21.81], [0.717, 0.607, 21.611], [7.644, 4.669, 17.997], [9.464, 1.903, 19.767], [7.717, 5.867, 21.615], [3.951, 9.773, 18.032], [9.45, 8.663, 18.372], [9.468, 3.016, 23.622], [5.966, 5.826, 23.567], [2.504, 7.208, 19.173], [7.718, 1.87, 23.192], [0.788, 6.086, 19.444], [7.717, 8.588, 21.808], [2.466, 0.572, 23.561], [4.217, 1.866, 23.193], [9.434, 3.401, 18.393], [2.424, 10.089, 20.041], [9.516, 3.42, 16.244], [2.425, 6.904, 15.733], [0.381, 0.813, 15.591], [9.772, 8.252, 13.946], [2.608, 1.933, 16.156], [7.691, 2.188, 17.953], [8.697, 3.35, 12.082], [8.381, 1.728, 14.383], [10.307, 6.008, 15.594], [5.582, 0.975, 12.19], [5.706, 9.543, 16.161], [7.036, 9.931, 13.924], [4.517, 4.601, 17.836], [4.789, 5.874, 15.457], [2.392, 3.25, 17.794], [0.588, 2.172, 17.934], [7.688, 3.189, 15.508], [2.98, 1.068, 12.782], [2.725, 8.121, 13.433]]}, "run_times": ["melt and quench of 2 cells with the learned potential PET-MAD, 64 runs (162 atoms): 1,970 to 12,846 s each on 4 vCPUs (AMD EPYC, Intel Xeon).", "r²SCAN relaxation, 128 runs (162 atoms): 371 to 2,532 s each on 16 vCPUs (AMD EPYC, Intel Xeon).", "HSE06 single point, 4 runs (162 atoms): 584 to 1,464 s each on 16 vCPUs (AMD EPYC, Intel Xeon)."]}